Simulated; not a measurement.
{"material": "amorphous Ti₃₉Nb₂₅Ge₁₈La₁₈ oxide", "family": "optical oxide films and glasses", "design": {"base": "Ti", "second": "Nb", "second_percent": 25, "third": "La", "third_percent": 18, "fourth": "Ge", "fourth_percent": 18}, "nominal_atomic_percent": {"Ge": 5.93, "La": 5.93, "Nb": 8.24, "O": 67.05, "Ti": 12.85}, "method": "One cell of this glass, which learned potentials quenched from the melt and DFT then relaxed. One cell's values scatter about the glass's. Springs kept the hot anions from pairing. So fast a quench leaves more disorder than a real glass has, and the composition may really crystallise or unmix. VASP then calculated the cells in r²SCAN+rVV10 at one k-point, without spin. A cell counts as relaxed if no force is over 0.15 eV/Å. A learned potential proposes how the ions follow a strain or a field, and directions in which it slides are pinned. That can leave one cell's modulus a fifth too high. The moduli are Voigt's averages, an upper bound. Neighbours are counted within 1.32 times the cation's usual distance to its three nearest anions, and their means are over the cations. The mean bond length averages each kind of bond's median. The formation energy is from the elements' crystals and molecules, whose runs had their own cutoff and k-meshes, with no correction. The electrons' responses are plain r²SCAN's. The spectrum is of independent electrons on a finer mesh, with the empty bands raised by HSE06's shift. Tauc's line is fitted where α is 30,000 to 200,000 per cm, and no gap is given where it ends well below the cells' lowest transitions. The index is at 633 nm, from ε∞ in a finite field, with that spectrum's dispersion.", "check_against_measurements": {"summary": "Against measurements on dense films and bulk glasses of oxides and oxynitrides, this method's mean error, and its root-mean-square error in a change, were: density 1% low and 5% (45 cases); Young's modulus 18% low and 21% (29 cases); index 1% high and 3% (34 cases); dielectric constant κ 3% low and 37% (76 cases); Tauc gap 13% low and 23% (31 cases, and 1 with no value). Over amorphous materials of all sorts, they were 1% high and 2% for 50 bond lengths, and 1% high and 13% for 53 coordination numbers. No formation energy or thermal conductivity was compared.", "properties": {"density": {"bar": "met", "least_change_taken_as_resolved": "12%"}, "Young's modulus": {"bar": "missed, with an error in a change of 21% (23% among films), against a bar of 11% and 64% for predicting no change", "least_change_taken_as_resolved": "26%"}, "refractive index": {"bar": "missed, with an error in a change of 4.1% among films, against a bar of 3.5% and 19% for predicting no change", "least_change_taken_as_resolved": "7%"}, "dielectric constant κ": {"bar": "missed, with an error in a change of 37% (45% among films), against a bar of 15% and 90% for predicting no change", "least_change_taken_as_resolved": "57%"}, "Tauc gap": {"bar": "missed, with an error in a change of 23%, against a bar of 9% and 39% for predicting no change", "least_change_taken_as_resolved": "26%"}, "mean bond length": {"bar": "missed, with an error in a change of 2.7% among films, against a bar of 2% and 22% for predicting no change", "least_change_taken_as_resolved": "4%"}, "mean coordination number": {"bar": "missed, with an error in a change of 13% (15% among films), against a bar of 10% and 69% for predicting no change", "least_change_taken_as_resolved": "17%"}}}, "atoms_in_the_cell": {"Ge": 6, "La": 6, "Nb": 8, "O": 65, "Ti": 12}, "density_g_per_cm3": 4.77, "youngs_modulus_gpa": 82.187, "mean_coordination": 5.719, "mean_bond_length_angstrom": 2.086, "formation_energy_ev_per_atom": -3.006, "static_dielectric_constant": 22.272, "refractive_index": 2.144, "tauc_gap_ev": 4.46, "bulk_modulus_gpa": 78.155, "shear_modulus_gpa": 31.02, "electronic_dielectric_constant": 4.397, "hse06_gap_between_levels_at_gamma_ev": 4.392, "failures": [], "structure_from_the_learned_potential": {"cubic_cell_side_angstrom": 10.795, "positions_angstrom": {"Ge": [[6.159, 6.643, 5.712], [9.136, 2.079, 2.963], [9.283, 7.311, 4.655], [2.13, 7.986, 0.515], [8.658, 6.022, 7.7], [10.686, 2.848, 0.481]], "La": [[7.513, 4.437, 10.351], [6.575, 8.403, 9.053], [8.579, 0.687, 9.121], [4.092, 0.979, 6.913], [1.748, 3.07, 3.53], [0.974, 9.567, 4.039]], "Nb": [[4.975, 6.81, 0.762], [5.42, 1.058, 10.425], [7.781, 10.289, 5.669], [0.82, 4.305, 7.648], [2.86, 8.778, 8.432], [10.568, 1.347, 6.029], [10.32, 9.16, 0.074], [10.333, 6.031, 2.08]], "O": [[1.818, 8.828, 6.832], [10.386, 5.761, 7.785], [6.078, 6.732, 7.475], [3.542, 3.963, 0.565], [2.517, 7.473, 4.619], [8.897, 5.767, 1.055], [9.874, 10.583, 5.234], [3.69, 4.669, 3.45], [1.713, 5.108, 6.228], [7.298, 0.395, 0.585], [2.829, 6.495, 1.241], [10.265, 2.397, 4.271], [9.538, 3.016, 9.995], [2.914, 6.833, 7.815], [1.969, 9.332, 1.646], [6.314, 7.977, 0.627], [6.031, 0.005, 5.552], [9.399, 9.555, 1.664], [0.282, 4.159, 1.571], [2.516, 10.721, 8.64], [8.903, 9.095, 9.798], [10.042, 1.597, 1.552], [1.519, 0.792, 2.787], [4.097, 1.889, 9.403], [1.251, 8.574, 9.812], [10.65, 0.683, 7.879], [4.291, 0.038, 0.675], [10.351, 7.739, 3.223], [8.328, 1.329, 6.623], [3.395, 2.687, 5.259], [8.18, 8.72, 4.544], [7.02, 2.406, 8.848], [1.476, 0.915, 5.597], [3.985, 4.171, 8.384], [1.81, 2.511, 8.101], [4.472, 9.249, 7.807], [8.181, 6.703, 6.114], [8.099, 0.731, 3.401], [3.742, 2.048, 2.398], [3.532, 10.15, 3.767], [10.729, 7.492, 5.709], [7.844, 4.486, 7.858], [1.457, 2.22, 10.65], [7.836, 3.756, 5.349], [5.418, 8.177, 5.346], [9.168, 5.716, 3.773], [5.769, 5.243, 1.431], [0.318, 7.35, 0.843], [5.625, 2.742, 6.432], [6.218, 9.647, 2.789], [4.456, 7.541, 2.693], [3.666, 8.138, 10.31], [1.236, 5.573, 3.274], [5.216, 6.126, 9.731], [10.792, 0.096, 10.33], [5.857, 3.415, 3.568], [10.371, 3.161, 6.845], [6.53, 6.01, 4.135], [8.169, 6.616, 9.238], [1.515, 4.669, 9.404], [8.279, 3.485, 2.414], [4.754, 5.398, 6.016], [7.905, 9.544, 7.3], [5.952, 2.688, 0.665], [6.124, 10.777, 9.104]], "Ti": [[7.332, 2.884, 7.05], [4.85, 3.502, 1.866], [3.115, 0.281, 2.196], [2.875, 6.254, 3.168], [1.201, 1.031, 9.091], [4.758, 3.768, 5.041], [4.447, 5.802, 7.997], [1.64, 7.064, 6.158], [7.723, 10.3, 2.043], [2.888, 3.467, 9.778], [7.56, 4.504, 3.829], [4.936, 8.927, 3.786]]}}, "structure_relaxed_by_dft": {"cubic_cell_side_angstrom": 10.808, "positions_angstrom": {"Ge": [[6.179, 6.655, 5.72], [9.146, 2.092, 2.975], [9.3, 7.324, 4.654], [2.116, 8.004, 0.518], [8.67, 6.028, 7.705], [10.712, 2.823, 0.483]], "La": [[7.542, 4.417, 10.374], [6.577, 8.396, 9.085], [8.579, 0.666, 9.107], [4.082, 1.027, 6.91], [1.754, 3.069, 3.554], [0.973, 9.584, 4.04]], "Nb": [[4.963, 6.783, 0.766], [5.431, 1.055, 10.447], [7.787, 10.31, 5.668], [0.825, 4.319, 7.658], [2.853, 8.786, 8.449], [10.577, 1.36, 6.039], [10.314, 9.181, 0.09], [10.346, 6.025, 2.083]], "O": [[1.819, 8.822, 6.823], [10.402, 5.766, 7.803], [6.096, 6.723, 7.489], [3.575, 4.0, 0.549], [2.519, 7.483, 4.609], [8.921, 5.776, 1.039], [9.884, 10.608, 5.223], [3.711, 4.679, 3.438], [1.732, 5.108, 6.234], [7.308, 0.425, 0.606], [2.828, 6.514, 1.255], [10.276, 2.426, 4.283], [9.552, 2.982, 10.008], [2.919, 6.834, 7.838], [1.999, 9.34, 1.675], [6.267, 7.989, 0.629], [6.047, 0.054, 5.599], [9.43, 9.602, 1.702], [0.283, 4.158, 1.559], [2.506, 10.733, 8.608], [8.864, 9.119, 9.861], [10.069, 1.587, 1.58], [1.529, 0.79, 2.805], [4.094, 1.885, 9.426], [1.242, 8.63, 9.832], [10.664, 0.686, 7.883], [4.308, 0.034, 0.692], [10.374, 7.744, 3.218], [8.354, 1.343, 6.618], [3.407, 2.705, 5.258], [8.187, 8.73, 4.551], [7.012, 2.385, 8.842], [1.483, 0.945, 5.618], [3.956, 4.171, 8.37], [1.815, 2.514, 8.114], [4.478, 9.232, 7.845], [8.19, 6.69, 6.103], [8.09, 0.754, 3.425], [3.742, 2.067, 2.404], [3.568, 10.175, 3.777], [10.747, 7.489, 5.709], [7.86, 4.483, 7.874], [1.477, 2.2, 10.67], [7.839, 3.766, 5.337], [5.45, 8.202, 5.343], [9.169, 5.728, 3.759], [5.818, 5.238, 1.431], [0.321, 7.368, 0.839], [5.632, 2.785, 6.444], [6.244, 9.652, 2.795], [4.473, 7.524, 2.699], [3.647, 8.139, 10.313], [1.237, 5.561, 3.274], [5.211, 6.125, 9.737], [10.779, 0.1, 10.336], [5.862, 3.407, 3.571], [10.389, 3.177, 6.854], [6.52, 6.006, 4.131], [8.189, 6.627, 9.248], [1.496, 4.651, 9.434], [8.286, 3.496, 2.398], [4.747, 5.425, 6.012], [7.924, 9.56, 7.303], [5.957, 2.69, 0.669], [6.138, 10.767, 9.148]], "Ti": [[7.351, 2.893, 7.053], [4.858, 3.507, 1.869], [3.128, 0.284, 2.214], [2.873, 6.26, 3.175], [1.2, 1.028, 9.095], [4.776, 3.791, 5.046], [4.454, 5.802, 8.002], [1.645, 7.069, 6.159], [7.743, 10.336, 2.059], [2.893, 3.472, 9.79], [7.558, 4.514, 3.813], [4.952, 8.919, 3.77]]}}, "run_times": ["melt and quench on the learned potential PET-MAD-S 1.6 (with VASP's single points, to correct its pressure), 6 runs (97 to 101 atoms): 4,426 to 6,460 s each on 4 vCPUs (Intel Xeon).", "r²SCAN+rVV10 relaxation in VASP, 6 runs (97 to 101 atoms): 1,289 to 3,923 s each on 16 vCPUs (AMD EPYC, Intel Xeon).", "r²SCAN response to a field in VASP, 4 runs (97 to 100 atoms): 2,088 to 4,459 s each on 16 vCPUs (AMD EPYC, Intel Xeon).", "r²SCAN response to a field in VASP (again, by damped steps, as the Born charges had missed their sum rule), 2 runs (100 atoms): 3,821 to 3,973 s each on 16 vCPUs (AMD EPYC).", "r²SCAN+rVV10 force constants in VASP, 4 runs (97 to 100 atoms): 1,602 to 2,103 s each on 16 vCPUs (AMD EPYC, Intel Xeon).", "r²SCAN+rVV10 elastic constants in VASP, 5 runs (97 to 101 atoms): 2,853 to 4,546 s each on 16 vCPUs (AMD EPYC, Intel Xeon).", "HSE06 levels in VASP, 4 runs (97 to 100 atoms): 332 to 606 s each on 16 vCPUs (AMD EPYC, Intel Xeon).", "r²SCAN optical spectrum in VASP, 4 runs (97 to 100 atoms): 713 to 1,117 s each on 16 vCPUs (AMD EPYC, Intel Xeon).", "r²SCAN+rVV10 elastic constants in VASP, with no result: 3,439 s on 16 vCPUs (AMD EPYC)."]}